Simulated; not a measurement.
{"formula": "La3SnTe2", "space_group": "C2/c", "property": "relaxed structure and formation energy", "method": {"name": "r²SCAN+rVV10", "program": "dft", "known_error": "On compounds with a large volume per atom in our tests, it missed measured formation enthalpies by 0.06 eV per atom and volumes by 1.7% on average. Its competing phases and elements may have used any of our builds. Put on one zero, their energies agreed within 0.13 meV per atom in nine of ten, but about one magnetic run in fifty ended in another state."}, "notes": ["A learned potential took the relaxation's first steps, and DFT finished it. No distortion of lower symmetry was looked for, except any that an order of spins or orbitals brings, so the crystal may be unstable against one.", "The values with spin–orbit coupling rest on a further run, with no atom moved. All the others leave it out.", "The hull is built from a list of measured and predicted phases of these elements, in the same method. Most of those were relaxed by a learned potential and then loosely by DFT, which in a few left the potential's cell as it was.", "The states at the Fermi level are averaged over about 0.1 eV.", "A label such as La1 counts that element's sites, in the structure's order.", "The formation energy is relative to double hcp La, grey Sn and trigonal Te.", "Our list of phases has no other structure of this formula, so none was compared."], "values": {"formation_energy_eV_per_atom": -1.605, "energy_above_hull_meV_per_atom": 0, "cohesive_energy_eV_per_atom": 5.13, "band_gap_eV": 0.0, "states_at_fermi_level_per_eV_per_atom": 0.37, "unenhanced_sommerfeld_coefficient_mJ_per_K2_per_mol_of_atoms": 0.88, "density_g_per_cm3": 6.34, "volume_Å3_per_atom": 34.49, "magnetic_order": "none", "formation_energy_with_spin_orbit_eV_per_atom": -1.604, "band_gap_with_spin_orbit_eV": 0.0, "states_at_fermi_level_with_spin_orbit_per_eV_per_atom": 0.37, "dimensions_of_bonding": 3, "is_polar": false, "nearest_neighbours_Å": {"La–Sn": 3.21, "La–Te": 3.25}, "neighbours": {"La1": "2 Sn at 3.23 Å and 4 Te at 3.26 Å", "La2": "2 Sn at 3.21 Å and 4 Te at 3.25 to 3.31 Å", "Sn": "6 La (4 at 3.21 and 2 at 3.23 Å) [octahedron]", "Te1": "6 La (2 at 3.26, 2 at 3.28 and 2 at 3.29 Å) [TeLa₆ octahedron]", "Te2": "6 La (2 at 3.25, 2 at 3.26 and 2 at 3.31 Å) [TeLa₆ octahedron]"}, "lowest_mixture_of_other_formulas": [{"formula": "La4SnTe3", "space_group": "I4/mmm", "share_of_atoms": 0.889, "formation_energy_eV_per_atom": -1.673, "structure_is_from": "Alexandria"}, {"formula": "LaSn", "space_group": "Cmcm", "share_of_atoms": 0.111, "formation_energy_eV_per_atom": -0.943, "structure_is_from": "the Materials Project"}], "energy_above_that_mixture_meV_per_atom": -13}, "structure": {"cell": {"a": 7.981, "b": 13.811, "c": 7.972, "beta": 109.62}, "sites": [["La", "4c", 0.25, 0.25, 0], ["La", "8f", 0.2405, 0.0802, 0.4989], ["Sn", "4e", 0, 0.914, 0.25], ["Te", "4e", 0, 0.2525, 0.25], ["Te", "4e", 0, 0.5828, 0.25]], "relaxed_in": "r²SCAN+rVV10", "before_relaxation": {"source": "a calculated one from the Alexandria database", "space_group": "C2/c", "cell": {"a": 7.995, "b": 13.84, "c": 7.992, "beta": 109.58}, "sites": [["La", "4c", 0.25, 0.25, 0], ["La", "8f", 0.242, 0.0806, 0.4991], ["Sn", "4e", 0, 0.9142, 0.25], ["Te", "4e", 0, 0.2521, 0.25], ["Te", "4e", 0, 0.583, 0.25]]}}, "notes_on_the_results": {"notes": ["Through its 4 Te, La1 shares edges with 4 La, and corners with 12 La (La–Te–La 89 to 179°). Through its 4 Te, La2 shares edges with 5 La, and corners with 10 La (La–Te–La 87 to 179°). That count leaves out Sn.", "The relaxed crystal is itself among the listed phases, one from Alexandria.", "No lower state came from starting with parallel spins."]}, "run_times": {"relaxation_and_ground_state": ["The learned potential PET-MAD, first guess at the structure, which DFT may not use (12 atoms): 15 s on 4 vCPUs (AMD EPYC).", "r²SCAN+rVV10 single point, 5 runs (12 atoms): from 16 s (3×3×3 k-mesh, spin-polarised) to 43 s (240 k-points) on 4 vCPUs, summing to 2.5 min.", "r²SCAN+rVV10 relaxation (12 atoms, 96 k-points, 5 steps): 21 s on 16 vCPUs (AMD EPYC).", "r²SCAN+rVV10 single point with band energies (12 atoms, 5×5×5 k-mesh, bands at 193 k-points): 19 s on 16 vCPUs (AMD EPYC).", "r²SCAN+rVV10 single point with density of states (12 atoms, 60 k-points, 480-point k-mesh for the density of states): 61 s on 4 vCPUs (Intel Xeon 6975P-C).", "r²SCAN+rVV10+SOC single point with density of states (12 atoms, 60 k-points, 480-point k-mesh for the density of states): 55 s on 16 vCPUs (AMD EPYC 9R45).", "Together these used 40 vCPU-minutes."]}}